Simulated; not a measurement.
{"formula": "Ag3TiF7", "space_group": "R3m", "property": "piezoelectric response", "method": {"name": "r²SCAN, from the Berry phases and stresses of strained cells, the Born charges and the vibrations at Γ, at 0 K", "program": "dft", "known_error": "In our tests of r²SCAN on three crystals like wurtzite, d₃₃ was 2 to 20% from the measured one, and a soft crystal's coefficients, or those whose electrons' and atoms' parts largely cancel, can be much further off."}, "notes": ["The coefficients are the independent ones of one domain, in Voigt's notation, with x along a and y in the plane of a and b. e is for a held strain, and d for a free crystal. Both change sign in the inverted crystal.", "The remaining notes are on the crystal's structure and ground state.", "r²SCAN puts Cu's and Ag's filled d levels too high, so such a compound's gap is typically 1 to 2 eV too narrow, and can close."], "values": {"largest_longitudinal_e_C_per_m2": 0.26, "largest_longitudinal_d_pC_per_N": 7.3, "largest_shear_d_pC_per_N": 14.3, "size_of_hydrostatic_d_pC_per_N": 0.7, "largest_longitudinal_g_mV_m_per_N": 79.8, "largest_thickness_coupling_k2_percent": 0.8, "largest_shear_thickness_coupling_k2_percent": 1.9, "largest_clamped_film_e31f_C_per_m2": 0.38, "largest_harvesting_figure_GPa": 1.7, "e_C_per_m2": {"e15": 0.05, "e22": -0.25, "e31": 0.02, "e33": 0.17}, "d_pC_per_N": {"d15": -2.4, "d22": -7.0, "d31": -0.9, "d33": 2.5}, "elastic_constants_GPa": {"C11": 91.7, "C12": 54.2, "C13": 59.3, "C33": 111, "C44": 20.4, "C14": 7.2}}, "structure": {"cell": {"a": 7.198, "c": 9.718}, "sites": [["Ag", "9b", 0.1387, 0.8613, 0], ["Ti", "3a", 0, 0, 0.6222], ["F", "3a", 0, 0, 0.4251], ["F", "9b", 0.1188, 0.8812, 0.7574], ["F", "9b", 0.1834, 0.8166, 0.2424]], "relaxed_in": "r²SCAN", "starting_structure": "a calculated one from the Alexandria database"}, "ground_state": {"method": "r²SCAN", "program": "dft", "energy_above_hull_meV_per_atom": 31, "magnetic_order": "none"}, "notes_on_the_results": {"notes": ["The longitudinal e is largest in size along (x, y, z) = (0.00, −0.98, 0.18), at +0.26 C/m². Of that, −0.21 comes from the electrons with the atoms held, and +0.47 from the atoms' shifts, to which the vibration at 143 cm⁻¹ (49% F and 46% Ag, by kinetic energy) gives +0.24.", "A plate's most nearly longitudinal thickness vibration has a coupling k² of up to 0.8%, with the plate's normal along (x, y, z) = (0.00, −1.00, 0.09). Along it, the static permittivity with the cell held is 10.0, and the stiffness against stretching is 94 GPa. A shear thickness vibration's k² is up to 1.9%, with the normal along a. Its motion is along (x, y, z) = (0.00, 0.73, −0.68), with an e of 0.14 C/m² in size and a stiffness at zero field of 12.3 GPa. The static permittivity along that normal is 10.0.", "In a film that its substrate holds in the plane, the transverse coefficient e₃₁,f, which is the charge on its faces for a stretch in the plane, is up to 0.38 C/m² in size, with the film's normal along (x, y, z) = (0.00, −0.99, 0.15). With that normal, e₃₁,f is −0.38 C/m² for a stretch along (x, y, z) = (1.00, 0.00, 0.00), against −0.14 for one across that. Of the −0.38, +0.18 comes from the electrons with the atoms held, and −0.56 from the atoms' shifts, to which the vibration at 143 cm⁻¹ (49% F and 46% Ag, by kinetic energy) gives −0.34. The harvesting figure e₃₁,f²/ε is up to 1.7 GPa, with the normal along (x, y, z) = (0.00, −0.99, 0.17), where the film's relative permittivity is 10.0.", "In size, the largest longitudinal d is 7.3 pC/N, along (x, y, z) = (0.00, 0.99, 0.14). The largest voltage coefficient g of a plate with electrodes on its faces, which is d over the free crystal's permittivity, both along its normal, is 79.8 mV m/N, along (x, y, z) = (0.00, 0.99, 0.17). The largest shear coefficient of any cut is 14.3 pC/N in size, with the field along a, and the shear in a plane that contains the field. The hydrostatic coefficient, which is the polarisation that an equal pressure on all sides gives, is 0.7 pC/N in size. For a field along the polar axis, in whichever sense gives the larger result, the least of the three principal strain coefficients is −0.9 pC/N."]}, "run_times": {"this_property": ["r²SCAN DFPT Γ-point phonons, permittivity and Born charges with their ground state (11 atoms, 108 k-points, further k-points of its own for the field's response): 40 s on 16 vCPUs (Intel Xeon).", "r²SCAN single point with Berry-phase polarisation, 5 runs (11 atoms, 5×5×5 k-mesh): 20 to 28 s each on 4 vCPUs (Intel Xeon), summing to 2.1 min.", "Together these used 19 vCPU-minutes."]}}